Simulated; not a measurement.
{"film": "amorphous InGaZnO₄ of low density (5.53 g/cm³)", "defect": "none", "method": "Plane-wave PAW DFT in VASP 6.6.1, with the potentials In_d, Ga_d_GW, Zn, O and H, at 450 eV, in a periodic amorphous cell of about 72 metal atoms, made self-consistent at the one k-point (¼, ¼, ¼). Each run begins with a rough one in PBEsol, which in a charged cell gives a BRMIX warning, as it starts from neutral atoms. Every run is a single point at a structure that r²SCAN relaxed in our DFT code, in a cell that a learned potential had quenched. The O K edge is the absorption of X-rays by one O's 1s electron, in the dipole approximation, as the mean of three polarisations. The cell is made self-consistent, without spin, with a whole 1s electron or half of one taken from that O and from the cell, in the meta-GGA r²SCAN or LAK. With that density held, the empty levels are found at four special k-points. A line's energy is its level, plus the cost in total energy of the whole hole in the same functional, plus one constant for each method, which puts crystalline ZnO's highest peak at 537.6 eV, the median of seven published spectra, which span 1.1 eV. Lines are Gaussians, 1 eV wide at half height, and there are no vibrations or excitations of a second electron. Everything is for 528 to 548 eV. The edge is where the cross-section first reaches 0.25 Mb, the mean energy is weighted by it, and a peak is a maximum that stands out by 3% of the highest. An initial-state shift is the depth of r²SCAN's 1s level with no hole, less the mean in the perfect cell. The O were drawn at random. In, Ga and Zn count as bonded to O within 2.65, 2.35 and 2.5 Å, and to H within 2.45, 2.2 and 2.25, and H to O within 1.3.", "film's_making": "The film is modelled by 8 cubic, periodic and stoichiometric cells of 168 atoms, with no surface and no hydrogen of their own. A learned potential cooled each from a melt, at 10 K/ps from 1,900 to 700 K, in a swollen box that it then released, which left it less dense, with wider voids. r²SCAN relaxed the cells to zero pressure, though a cube keeps a shear stress of about 1 GPa, and aged them: it put a vacancy (neutral, and +2) or a proton at each O, or a hydride beside each metal atom, relaxed, undid that and relaxed again, and kept any form that was over 0.04 eV lower with no O–O or metal–metal bond. A wider search can still find lower ones. A sputtered or ALD film isn't made so, and its structure may differ.", "known_errors": "At three sites in r²SCAN with a whole hole, a 3×3×3 mesh in place of the four k-points changed the cross-section by 1% on average, and moved the edge and peaks by at most 0.1 eV, though a faint peak can come or go. No larger cell was tried, and no second code has repeated a spectrum.", "lab_check": "Six measured peaks of crystalline β-Ga₂O₃, In₂O₃ and Mg(OH)₂ were compared with our nearest ones. On the scale that we had fixed beforehand, from the highest peaks of ZnO and MgO, r²SCAN's with a whole hole were 1.0 eV off on average, or 30% of the peaks' spacing, which misses our bar of 15%. That matched different peaks of MgO, so after seeing the spectra we set the scale here on ZnO alone. On it the miss is 0.5 eV (15%) with a whole hole in either functional, which is no fresh test. Half a hole does as well on the oxides, but gives no separate first peak in the hydroxide. The heights weren't checked, and we found no measured spectrum of a film like these or of a defect.", "series": "O K edges: perfect cells of amorphous InGaZnO₄ of low density (5.53 g/cm³)", "cell": {"name": "cell 8", "atoms": "In24 Ga24 Zn24 O96", "side_Å": 13.19, "film's_density_g/cm³": 5.53}, "atoms": [{"O": "atom 161", "neighbours_(and_how_many_O_each_metal_has)": "Ga at 1.81 Å (4 O), In at 2.09 Å (5 O), In at 2.15 Å (5 O), Zn at 2.37 Å (5 O)", "initial-state_shift_in_r²SCAN_eV": 0.04, "cross-section_in_Mb_at_every_0.5_eV_from_528_eV": {"r²SCAN, whole hole": "0.00 0.00 0.00 0.00 0.00 0.00 0.01 0.04 0.13 0.33 0.61 0.82 0.81 0.73 0.77 0.90 0.98 1.01 0.89 0.79 0.77 0.76 0.75 0.73 0.74 0.66 0.54 0.43 0.37 0.35 0.36 0.34 0.31 0.30 0.31 0.32 0.31 0.33 0.37 0.41 0.43"}, "peaks_in_eV_(and_Mb)": {"r²SCAN, whole hole": "533.7 (0.84), 536.4 (1.01)", "r²SCAN, half a hole": "533.6 (0.71), 536.3 (1.02), 538.4 (1.03)", "LAK, whole hole": "533.6 (0.77), 535.9 (0.96)"}, "edge_eV": {"r²SCAN, whole hole": 532.34, "r²SCAN, half a hole": 532.24, "LAK, whole hole": 532.23}, "mean_energy_eV": {"r²SCAN, whole hole": 538.74, "r²SCAN, half a hole": 539.09, "LAK, whole hole": 538.72}}, {"O": "atom 167", "neighbours_(and_how_many_O_each_metal_has)": "Zn at 1.95 Å (4 O), Zn at 1.96 Å (5 O), In at 2.21 Å (6 O), In at 2.28 Å (6 O)", "initial-state_shift_in_r²SCAN_eV": -0.59, "cross-section_in_Mb_at_every_0.5_eV_from_528_eV": {"r²SCAN, whole hole": "0.00 0.00 0.00 0.00 0.01 0.03 0.08 0.16 0.26 0.45 0.67 0.85 0.96 0.96 0.94 0.86 0.78 0.71 0.70 0.72 0.71 0.73 0.73 0.65 0.58 0.58 0.57 0.49 0.44 0.44 0.41 0.35 0.31 0.30 0.30 0.30 0.31 0.32 0.36 0.38 0.39"}, "peaks_in_eV_(and_Mb)": {"r²SCAN, whole hole": "534.2 (0.97), 538.7 (0.74)", "r²SCAN, half a hole": "534.4 (0.99), 538.8 (0.96)", "LAK, whole hole": "534.0 (0.97), 538.7 (0.70)"}, "edge_eV": {"r²SCAN, whole hole": 531.96, "r²SCAN, half a hole": 531.84, "LAK, whole hole": 531.89}, "mean_energy_eV": {"r²SCAN, whole hole": 538.5, "r²SCAN, half a hole": 538.76, "LAK, whole hole": 538.47}}, {"O": "atom 108", "neighbours_(and_how_many_O_each_metal_has)": "Ga at 1.96 Å (4 O), In at 2.21 Å (5 O), In at 2.21 Å (5 O), In at 2.23 Å (6 O)", "initial-state_shift_in_r²SCAN_eV": 0.62, "cross-section_in_Mb_at_every_0.5_eV_from_528_eV": {"r²SCAN, whole hole": "0.00 0.00 0.00 0.00 0.00 0.00 0.01 0.06 0.27 0.62 0.90 1.13 1.16 0.90 0.68 0.61 0.67 0.76 0.80 0.79 0.74 0.69 0.72 0.68 0.51 0.42 0.40 0.40 0.41 0.38 0.32 0.30 0.32 0.35 0.37 0.37 0.37 0.40 0.39 0.33 0.31"}, "peaks_in_eV_(and_Mb)": {"r²SCAN, whole hole": "533.8 (1.19), 537.1 (0.80), 546.7 (0.40)", "r²SCAN, half a hole": "533.8 (1.13), 537.5 (0.90), 538.9 (0.98), 546.2 (0.46)", "LAK, whole hole": "533.7 (1.16), 537.1 (0.75), 539.1 (0.69), 546.5 (0.39)"}, "edge_eV": {"r²SCAN, whole hole": 531.97, "r²SCAN, half a hole": 531.79, "LAK, whole hole": 531.91}, "mean_energy_eV": {"r²SCAN, whole hole": 538.41, "r²SCAN, half a hole": 538.57, "LAK, whole hole": 538.38}}, {"O": "atom 154", "neighbours_(and_how_many_O_each_metal_has)": "Ga at 1.84 Å (4 O), Zn at 1.89 Å (4 O), Zn at 1.95 Å (4 O)", "initial-state_shift_in_r²SCAN_eV": -0.03, "cross-section_in_Mb_at_every_0.5_eV_from_528_eV": {"r²SCAN, whole hole": "0.00 0.00 0.00 0.00 0.00 0.00 0.02 0.08 0.18 0.34 0.56 0.75 0.83 0.92 1.13 1.31 1.14 0.91 0.81 0.75 0.74 0.70 0.59 0.48 0.41 0.35 0.36 0.38 0.37 0.37 0.39 0.40 0.38 0.35 0.35 0.35 0.35 0.34 0.33 0.33 0.34"}, "peaks_in_eV_(and_Mb)": {"r²SCAN, whole hole": "535.5 (1.31), 543.4 (0.40)", "r²SCAN, half a hole": "535.7 (1.38)", "LAK, whole hole": "535.5 (1.25), 543.5 (0.39)"}, "edge_eV": {"r²SCAN, whole hole": 532.24, "r²SCAN, half a hole": 532.23, "LAK, whole hole": 532.09}, "mean_energy_eV": {"r²SCAN, whole hole": 538.46, "r²SCAN, half a hole": 538.84, "LAK, whole hole": 538.37}}, {"O": "atom 117", "neighbours_(and_how_many_O_each_metal_has)": "Zn at 1.98 Å (5 O), Zn at 1.99 Å (4 O), Zn at 2.04 Å (4 O), In at 2.05 Å (5 O)", "initial-state_shift_in_r²SCAN_eV": 0.12, "cross-section_in_Mb_at_every_0.5_eV_from_528_eV": {"r²SCAN, whole hole": "0.00 0.00 0.00 0.00 0.00 0.05 0.16 0.26 0.33 0.38 0.48 0.57 0.68 0.84 0.94 0.89 0.83 0.88 0.87 0.84 0.95 1.07 0.93 0.71 0.53 0.41 0.38 0.34 0.28 0.26 0.27 0.31 0.35 0.36 0.34 0.32 0.33 0.37 0.38 0.41 0.42"}, "peaks_in_eV_(and_Mb)": {"r²SCAN, whole hole": "535.0 (0.94), 536.7 (0.89), 538.5 (1.07), 544.5 (0.36)", "r²SCAN, half a hole": "536.6 (0.97), 538.5 (1.36), 544.0 (0.44)", "LAK, whole hole": "534.9 (0.89), 536.5 (0.87), 538.4 (1.00), 544.4 (0.35)"}, "edge_eV": {"r²SCAN, whole hole": 531.45, "r²SCAN, half a hole": 531.35, "LAK, whole hole": 531.36}, "mean_energy_eV": {"r²SCAN, whole hole": 538.53, "r²SCAN, half a hole": 538.8, "LAK, whole hole": 538.45}}, {"O": "atom 88", "neighbours_(and_how_many_O_each_metal_has)": "Ga at 1.82 Å (4 O), Ga at 1.83 Å (4 O), In at 2.10 Å (5 O)", "initial-state_shift_in_r²SCAN_eV": 0.06, "cross-section_in_Mb_at_every_0.5_eV_from_528_eV": {"r²SCAN, whole hole": "0.00 0.00 0.00 0.00 0.00 0.00 0.01 0.03 0.10 0.24 0.48 0.73 0.76 0.63 0.59 0.58 0.64 0.80 1.06 1.22 1.11 0.94 0.90 0.83 0.75 0.68 0.59 0.53 0.53 0.50 0.46 0.42 0.35 0.30 0.29 0.30 0.30 0.30 0.32 0.33 0.31"}, "peaks_in_eV_(and_Mb)": {"r²SCAN, whole hole": "533.8 (0.78), 537.5 (1.23)", "r²SCAN, half a hole": "533.7 (0.63), 538.0 (1.29)", "LAK, whole hole": "533.6 (0.73), 537.5 (1.19)"}, "edge_eV": {"r²SCAN, whole hole": 532.52, "r²SCAN, half a hole": 532.48, "LAK, whole hole": 532.39}, "mean_energy_eV": {"r²SCAN, whole hole": 539.01, "r²SCAN, half a hole": 539.51, "LAK, whole hole": 538.98}}, {"O": "atom 110", "neighbours_(and_how_many_O_each_metal_has)": "Ga at 1.83 Å (4 O), Ga at 1.85 Å (4 O), Zn at 2.06 Å (4 O)", "initial-state_shift_in_r²SCAN_eV": 0.09, "cross-section_in_Mb_at_every_0.5_eV_from_528_eV": {"r²SCAN, whole hole": "0.00 0.00 0.00 0.00 0.00 0.00 0.02 0.05 0.13 0.26 0.47 0.75 1.06 1.23 1.11 0.94 0.81 0.77 0.81 0.90 0.88 0.72 0.62 0.57 0.53 0.51 0.49 0.45 0.38 0.38 0.42 0.42 0.40 0.39 0.41 0.42 0.41 0.42 0.38 0.32 0.29"}, "peaks_in_eV_(and_Mb)": {"r²SCAN, whole hole": "534.5 (1.23), 537.7 (0.92), 543.2 (0.42)", "r²SCAN, half a hole": "535.1 (1.13), 537.6 (1.18), 542.7 (0.54), 546.0 (0.52)", "LAK, whole hole": "534.4 (1.20), 537.6 (0.86), 545.2 (0.42)"}, "edge_eV": {"r²SCAN, whole hole": 532.47, "r²SCAN, half a hole": 532.58, "LAK, whole hole": 532.41}, "mean_energy_eV": {"r²SCAN, whole hole": 538.74, "r²SCAN, half a hole": 539.16, "LAK, whole hole": 538.69}}, {"O": "atom 116", "neighbours_(and_how_many_O_each_metal_has)": "Ga at 1.84 Å (4 O), Zn at 1.92 Å (4 O), In at 2.07 Å (5 O)", "initial-state_shift_in_r²SCAN_eV": 0.41, "cross-section_in_Mb_at_every_0.5_eV_from_528_eV": {"r²SCAN, whole hole": "0.00 0.00 0.00 0.00 0.00 0.00 0.00 0.02 0.11 0.26 0.43 0.75 1.13 1.33 1.38 1.26 0.94 0.74 0.75 0.75 0.66 0.55 0.48 0.42 0.42 0.42 0.39 0.36 0.35 0.36 0.37 0.35 0.31 0.30 0.31 0.33 0.34 0.37 0.39 0.38 0.39"}, "peaks_in_eV_(and_Mb)": {"r²SCAN, whole hole": "535.0 (1.38)", "r²SCAN, half a hole": "535.3 (1.45), 537.1 (1.12)", "LAK, whole hole": "534.8 (1.43)"}, "edge_eV": {"r²SCAN, whole hole": 532.48, "r²SCAN, half a hole": 532.66, "LAK, whole hole": 532.42}, "mean_energy_eV": {"r²SCAN, whole hole": 538.43, "r²SCAN, half a hole": 538.75, "LAK, whole hole": 538.36}}], "mean_spectrum_of_those_atoms": {"cross-section_in_Mb_at_every_0.5_eV_from_528_eV": {"r²SCAN, whole hole": "0.00 0.00 0.00 0.00 0.00 0.01 0.04 0.09 0.19 0.36 0.57 0.79 0.92 0.94 0.94 0.92 0.85 0.82 0.84 0.85 0.82 0.77 0.71 0.63 0.56 0.50 0.46 0.42 0.39 0.38 0.37 0.36 0.34 0.33 0.34 0.34 0.34 0.36 0.37 0.36 0.36", "r²SCAN, half a hole": "0.00 0.00 0.00 0.00 0.01 0.02 0.06 0.13 0.23 0.35 0.51 0.66 0.76 0.85 0.93 0.97 0.94 0.93 0.96 1.01 1.03 1.01 0.95 0.86 0.76 0.69 0.61 0.55 0.52 0.50 0.47 0.44 0.42 0.41 0.40 0.39 0.40 0.41 0.40 0.40 0.40", "LAK, whole hole": "0.00 0.00 0.00 0.00 0.00 0.02 0.05 0.10 0.21 0.39 0.60 0.80 0.92 0.93 0.93 0.88 0.81 0.79 0.79 0.80 0.77 0.73 0.68 0.61 0.53 0.48 0.44 0.40 0.38 0.37 0.36 0.35 0.34 0.33 0.34 0.34 0.34 0.35 0.36 0.35 0.35"}, "peaks_in_eV_(and_Mb)": {"r²SCAN, whole hole": "535.0 (0.94)", "r²SCAN, half a hole": "535.4 (0.97), 538.0 (1.03)", "LAK, whole hole": "534.5 (0.93)"}, "edge_eV": {"r²SCAN, whole hole": 532.2, "r²SCAN, half a hole": 532.09, "LAK, whole hole": 532.12}, "mean_energy_eV": {"r²SCAN, whole hole": 538.6, "r²SCAN, half a hole": 538.94, "LAK, whole hole": 538.55}}, "run_times": ["r²SCAN ground state, with core levels and field gradients, in VASP (168 atoms): 925 s on 16 vCPUs (AMD EPYC).", "r²SCAN single point with a core hole, and its absorption at that density, in VASP, 8 runs (168 atoms): 1,990 to 3,595 s each on 16 vCPUs (AMD EPYC, Intel Xeon).", "r²SCAN single point with half a core hole, and its absorption at that density, in VASP, 8 runs (168 atoms): 2,081 to 4,178 s each on 16 vCPUs (AMD EPYC, Intel Xeon).", "LAK single point with a core hole, and its absorption at that density, in VASP, 8 runs (168 atoms): 1,692 to 3,276 s each on 16 vCPUs (AMD EPYC, Intel Xeon).", "LAK ground state, with core levels and field gradients, in VASP (168 atoms): 1,311 s on 16 vCPUs (Intel Xeon)."]}